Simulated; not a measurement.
{"formula": "CsCa(N3)3·H2O", "space_group": "P-1", "property": "point defect", "of": {"defect": "Cs vacancy"}, "method": {"name": "r²SCAN supercell at one k-point, searched from several starting structures in PBEsol, corrected for its size, and set against HSE06's band edges", "program": "VASP 6.6.1, with our DFT code for the band edges and the permittivity, and pydefect 0.10.1 for the correction", "known_error": "This sort of defect wasn't checked systematically, but donors' levels deeper than 0.1 eV were 0.4 eV from measured ones on average, and anion vacancies' 0.6 eV, and localised holes were up to 0.8 eV too deep; formation energies were 0.5 eV off for Schottky and Frenkel pairs, nearly all in halides, and a like calculation of neutral oxygen vacancies was 0.8 eV off."}, "notes": ["Charges from +3 to −1 were calculated, in a supercell of 84 atoms whose images lie 10.4 Å apart. There, at one mean-value k-point, away from Γ, VASP relaxed eight defect structures with PBEsol, and then, with r²SCAN, the best at each charge that the defect held. A relaxation stops, often at its first step in the second functional, once it is predicted to gain under 4 meV more in the first or 8 meV in the second, and that gain is counted. One that runs out of steps may have up to 50 meV left. The size correction (after Kumagai and Oba) uses a static permittivity of 4.9 to 8.2 by axis.", "The remaining notes are on the crystal's structure and ground state.", "r²SCAN makes azides too stable beside N₂. So an azide can seem stable though the real one would release energy by giving off N₂.", "The gap in r²SCAN is typically 20 to 30% too narrow, by our tests."], "caution": "Some of these results are doubtful; see the notes after them.", "structure": {"cell": {"a": 6.835, "b": 7.569, "c": 8.793, "alpha": 71.24, "beta": 82.72, "gamma": 80.39}, "sites": [["Cs", "2i", 0.2424, 0.1806, 0.0956], ["Ca", "2i", 0.3097, 0.1871, 0.6], ["O", "2i", 0.1075, 0.4019, 0.7208], ["N", "2i", 0.0408, 0.8172, 0.4472], ["N", "2i", 0.1852, 0.8664, 0.4661], ["N", "2i", 0.2297, 0.6192, 0.893], ["N", "2i", 0.2559, 0.7743, 0.8705], ["N", "2i", 0.2799, 0.9313, 0.8504], ["N", "2i", 0.3077, 0.436, 0.3387], ["N", "2i", 0.3326, 0.9187, 0.4826], ["N", "2i", 0.3905, 0.5704, 0.2908], ["N", "2i", 0.4709, 0.7044, 0.2421], ["H", "2i", 0.026, 0.5419, 0.3113], ["H", "2i", 0.1565, 0.4909, 0.7612]], "relaxed_in": "r²SCAN", "starting_structure": "a measured one from the Crystallography Open Database"}, "values": {"host_band_gap_eV": 5.41, "stable_charges": [0, -1], "further_charges_may_be_stable": true, "transition_levels": [{"charges": "0/-1", "above_valence_band_eV": 1.55, "below_conduction_band_eV": 3.85, "kind": "hole localised at the defect"}], "formation_energy_with_fermi_level_at_valence_band_top_eV": {"0": 3.35, "-1": 4.91}, "formation_energy_with_fermi_level_in_mid_gap_eV": 2.2, "growth_for_these_energies": {"chemical_potentials_from_elements_at_0_K_eV": {"Cs": -0.77}, "in_equilibrium_with": ["the phases into which the crystal would decompose, in its place", "solid CsN₃ from the Materials Project", "solid Cs(NH₃)NH₂ from the Materials Project"]}, "unpaired_electrons": {"0": 1, "-1": 0}, "capture_of_a_carrier": {"charge_before": 0, "captures": "electron", "zero_phonon_line_eV": 3.85, "relaxation_energy_eV": 0.98, "mean_phonon_energy_meV": 61, "huang_rhys_factor": null, "classical_barrier_to_nonradiative_capture_eV": 2.1, "emission_peak_if_radiative_eV": 2.87, "emission_width_at_300_K_eV": 0.63}}, "ground_state": {"method": "r²SCAN", "program": "our DFT code", "energy_above_hull_meV_per_atom": 206, "magnetic_order": "none"}, "notes_on_the_results": {"notes": ["Aligned by the mean electrostatic potential, HSE06's valence-band top lies 0.48 eV below r²SCAN's, and its conduction-band bottom 0.39 eV above r²SCAN's, whose gap is 4.53 eV with the supercell's settings. Unless it is said below, a deep level stays put while those edges move, so its depth changes by that edge's shift.", "At the level (0/−1) the hole is localised on and around one N (one with 1 Ca, 2 Cs and 1 N neighbours). Its energy is taken from the orbital that it empties, in the distorted cell with that orbital filled, since r²SCAN would spread it out, and moves with the valence-band top from r²SCAN to HSE06. It isn't known whether the defect can turn positive, since no starting structure put a second hole into the first one's distortion.", "At a charge of −1, its 3 nearest H (at first 3.17 to 3.81 Å away) move about 0.05 Å inwards, its 13 nearest N (at first 3.22 to 3.74 Å away) move about 0.1 Å outwards, and its nearest O (at first 3.35 Å away) moves by under 0.05 Å on average. At a charge of 0 the defect has the localised hole. 49% of its orbital is on one N, with 48% on another N nearby. The first N's bond to N, of 1.19 Å, hardly changes, its bond to Ca, of 2.42 Å, lengthens by 0.30 Å, and its 2 bonds to Cs, of 3.22 to 3.26 Å, lengthen by between 0.14 and 0.66 Å. The N moves 0.43 Å relative to those neighbours.", "By these energies the crystal can't form from H₂, N₂ and O₂ at 1000 K and 1 bar (−0.71 eV for H, −1.03 eV for N and −1.10 eV for O), so, of the growths that its competing phases allow, the one that needs the least of those gases is taken, whether or not it is the best. These energies put the crystal 198 meV per atom above its competing phases of other formulas, so it is taken as level with them, which narrows the chemical potentials' range or fixes them.", "At a charge of 0 the defect can capture an electron from the conduction-band bottom, which frees 3.85 eV. The atoms then move, by 6.6 amu^½ Å in mass-weighted distance, and give 0.98 eV to phonons, so the emission peaks at 2.87 eV. Of that relaxation, 0.36 eV is the correction for the cell's size, mostly for the ions' polarisation beyond it. The motion and its forces are only those within the cell. By the forces that set off that motion, the phonons' mean energy is 61 meV, and so the Huang–Rhys factor is 16. That makes the band 0.58 eV wide at half its height in the cold, and 0.63 eV at 300 K. The two states' parabolas cross 2.1 eV up, which is the classical barrier to capture without light. Any error in HSE06's gap passes into these energies. Stiff modes rule the phonons' mean energy, and far softer ones the atoms' motion, so that Huang–Rhys factor can't be trusted. The electron is taken from its band's edge, though by this method it first traps itself in this crystal, by at least 1.43 eV, which would lower the zero-phonon line by as much. In our tests in GaN, this method's emission peaks were 0.15 to 0.9 eV too low.", "By this method a hole also traps itself in the perfect crystal, by 0.83 eV, so no more than the rest of its depth binds it to the defect.", "With the Fermi level less than 0.50 eV below the conduction-band bottom its energy is below zero, so it would form until it had pushed the Fermi level back. No growth is in equilibrium with so unstable a crystal. Its own atoms' chemical potentials are on average 0.20 eV higher than those that are used, and one element's may be many times that, which would shift the formation energies, but not the levels.", "HSE06 often makes so wide a gap too narrow, by a few tenths of an eV or, in the widest, by over 2 eV, so levels may lie further from one edge or both than is given, and one just inside the true gap may be missed. The edges' error also passes into the formation energies of charged states, and of those with a shallow or localised carrier."]}, "run_times": {"this_property": ["Our DFT code, r²SCAN single point (28 atoms, 24 k-points): 19 s on 4 vCPUs (AMD EPYC).", "Our DFT code, HSE06 single point with band energies (28 atoms, 18 k-points, bands at 2 k-points): 2.5 min on 16 vCPUs (AMD EPYC).", "Our DFT code, r²SCAN single point with band energies (28 atoms, 48 k-points, bands at 4 k-points): 9 s on 16 vCPUs (AMD EPYC).", "Our DFT code, r²SCAN DFPT Γ-point phonons, permittivity and Born charges with their ground state (28 atoms, 24 k-points, further k-points of its own for the field's response): 71 s on 16 vCPUs (AMD EPYC).", "pydefect, finite-size charge corrections, 22 runs: 2 to 7 s each on 4 vCPUs, summing to 85 s.", "Its runs, timed or not, include those on the perfect crystal, and any on an element, but not those behind its hull of competing phases."]}}